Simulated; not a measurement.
{"formula": "Y2O3", "space_group": "Ia-3", "property": "point defect", "of": {"defect": "interstitial Mg"}, "method": {"name": "r²SCAN supercell at one k-point, searched from several starting structures in PBEsol, corrected for its size, and set against HSE06's band edges, with the energies of the states that are stable or nearly so from a larger supercell of 160 atoms", "program": "VASP 6.6.1, with our DFT code for the band edges and the permittivity, and pydefect 0.10.1 for the correction", "known_error": "This sort of defect wasn't checked systematically, but donors' levels deeper than 0.1 eV were 0.4 eV from measured ones on average, and anion vacancies' 0.6 eV; formation energies were 0.5 eV off for Schottky and Frenkel pairs, nearly all in halides, and a like calculation of neutral oxygen vacancies was 0.8 eV off; those tests had no larger supercell."}, "notes": ["Charges from +2 to 0 were calculated, in a supercell of 80 atoms whose images lie 10.6 Å apart. There, at one mean-value k-point, away from Γ, VASP relaxed eleven defect structures with PBEsol, and then, with r²SCAN, the best at each charge that the defect held. A relaxation stops, often at its first step in the second functional, once it is predicted to gain under 4 meV more in the first or 8 meV in the second, and that gain is counted. One that runs out of steps may have up to 50 meV left. The size correction (after Kumagai and Oba) uses a static permittivity of 12.8.", "The remaining notes are on the crystal's structure and ground state.", "The gap in r²SCAN is typically 20 to 30% too narrow, by our tests."], "caution": "Some of these results are doubtful; see the notes after them.", "structure": {"cell": {"a": 10.61}, "sites": [["Y", "8a", 0, 0, 0], ["Y", "24d", 0.2826, 0, 0.25], ["O", "48e", 0.0983, 0.1408, 0.6299]], "relaxed_in": "r²SCAN", "starting_structure": "a measured one from the Crystallography Open Database"}, "values": {"host_band_gap_eV": 5.65, "stable_charges": null, "transition_levels": [{"charges": "+2/+1", "above_valence_band_eV": null, "below_conduction_band_eV": null}, {"charges": "+1/0", "above_valence_band_eV": null, "below_conduction_band_eV": null}], "formation_energy_with_fermi_level_at_valence_band_top_eV": {"+2": -5.8, "+1": null, "0": 3.99}, "formation_energy_with_fermi_level_in_mid_gap_eV": -0.15, "growth_for_these_energies": {"favours_the_defect": "most", "chemical_potentials_from_elements_at_0_K_eV": {"Mg": 0.0}, "in_equilibrium_with": ["elemental Mg"]}, "unpaired_electrons": {"+2": 0, "+1": 1, "0": null}}, "ground_state": {"method": "r²SCAN", "program": "our DFT code", "energy_above_hull_meV_per_atom": 0, "magnetic_order": "none"}, "notes_on_the_results": {"notes": ["Aligned by the mean electrostatic potential, HSE06's valence-band top lies 0.74 eV below r²SCAN's, and its conduction-band bottom 0.24 eV above r²SCAN's, whose gap is 4.67 eV with the supercell's settings. Unless it is said below, a deep level stays put while those edges move, so its depth changes by that edge's shift.", "With r²SCAN, VASP also relaxed the states that are stable or nearly so in a larger supercell, of 160 atoms whose images lie 15.0 Å apart, and corrected them likewise. That changed their energies by 0.00 eV at +2, −0.04 eV at +1, +0.01 eV at +1 with the electron trapped and 0.00 eV at 0. The results include those changes, while the structures, the relaxation that follows a capture and any other state's energy are the first cell's. Counting from the valence-band top, the first cell alone gave (+2/+1) at 4.54 eV; (+1/0) unsettled at 5.26 eV. Not all of that is settled.", "The charges' crossing (+2/0) lies 4.90 eV above the valence-band top.", "At a charge of +2, it has 4 O at 1.91 to 2.03 Å. At a charge of 0, with two unpaired electrons and 74% of the atoms' spin on eight Y, it has 6 O at 2.05 to 2.20 Å. At a charge of +1 the defect has the localised electron. It is shared by two Y, which close from 3.85 to 3.63 Å and hold 30% and 14% of its orbital.", "The following capture's numbers are only for information, and aren't settled, since the energy of one of its two charges isn't. At a charge of +1 the defect can capture a hole from the valence-band top, which frees 4.55 eV. The atoms then move, by 2.9 amu^½ Å in mass-weighted distance, and give 1.22 eV to phonons, so the emission peaks at 3.33 eV. Of that relaxation, 0.32 eV is the correction for the cell's size, mostly for the ions' polarisation beyond it. The motion and its forces are only those within the cell. By the forces that set off that motion, the phonons' mean energy is 50 meV, and so the Huang–Rhys factor is 24. That makes the band 0.58 eV wide at half its height in the cold, and 0.67 eV at 300 K. The two states' parabolas cross 2.3 eV up, which is the classical barrier to capture without light. Any error in HSE06's gap passes into these energies.", "The spin isn't settled, since in the first supercell, with no unpaired electrons the charge of 0 lies only about 0.07 eV higher than with two. No run was made at a negative charge, since the search stops where PBEsol shows no level of the defect's own for more electrons, so such a state isn't ruled out.", "At a charge of +1 the electron is loosely trapped. In our tests such ones came out up to 1.1 eV deeper than in HSE06, so that charge's energy and levels aren't settled.", "These numbers aren't settled, and are only for information. The charges that came out stable are +2, +1 and 0. With the Fermi level at the valence-band top, the formation energy came out at −1.25 eV at a charge of +1. A localised carrier's energy is from an orbital of the distorted cell without it, and moves with its band edge from r²SCAN to HSE06. Counted from the valence-band top, the runs put the level (+2/+1) at 4.55 eV and the level (+1/0) at 5.25 eV.", "With the Fermi level less than 2.90 eV above the valence-band top its energy is below zero, so it would form until it had pushed the Fermi level back.", "Each charge's spin was chosen at a k-point that splits degenerate levels, and in PBEsol unless another came close there, so a higher one may be the true one. Only its likeliest places were calculated, so a lower one may have been missed. Only the nearest neighbours are listed, so longer bonds may be left out. HSE06 often makes so wide a gap too narrow, by a few tenths of an eV or, in the widest, by over 2 eV, so levels may lie further from one edge or both than is given, and one just inside the true gap may be missed. The edges' error also passes into the formation energies of charged states, and of those with a shallow or localised carrier.", "This defect has settled charges or levels only in HSE06, so no other functional confirms them. The defect wasn't calculated in DD-RSH-CAM.", "Across a series of dopants between the atoms in this crystal, r²SCAN and HSE06 agree on the trend of the levels that both give as values. Among 8 dopants, 32 pairs of those levels have the same charges and lie at least 5% of the gap apart in some functional, and both put 32 of these pairs in the same order. That leaves out any level that one of them doesn't settle, on which they may agree less. On whether a dopant can turn positive, negative, both or neither anywhere in the gap, they agree for 6 of the 7 whose stable charges both give. DD-RSH-CAM has too few of those levels to be compared.", "The remaining notes are on the crystal's structure and ground state.", "Only estimates put some other structures of this formula higher, so one may still be lower. They rest partly on a stored DFT result in ABINIT's r²SCAN, shifted by a fit to the scale of our DFT code's r²SCAN, and partly on structures that a learned potential relaxed, and DFT didn't."]}, "run_times": {"this_property": ["Our DFT code, r²SCAN single point (40 atoms, 3×3×3 k-mesh): 11 s on 4 vCPUs (Intel Xeon 6975P-C).", "Our DFT code, HSE06 single point with band energies (40 atoms, 2×2×2 k-mesh, bands at 2 k-points): 1.7 min on 16 vCPUs (AMD EPYC).", "Our DFT code, r²SCAN single point with band energies (40 atoms, 32 k-points, bands at 4 k-points): 79 s on 4 vCPUs (AMD EPYC 7R43).", "Our DFT code, r²SCAN DFPT Γ-point phonons, permittivity and Born charges with their ground state (40 atoms, 3×3×3 k-mesh, further k-points of its own for the field's response): 6 s on one H100 GPU.", "pydefect, finite-size charge corrections, 17 runs: 2 to 4 s each on 4 vCPUs (AMD EPYC), summing to 40 s.", "Its runs, timed or not, include those on the perfect crystal, and any on an element, but not those behind its hull of competing phases."]}}